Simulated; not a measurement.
{"material": "amorphous SiO₂/largely crystalline HfO₂ with an oxide layer of 50% Ga and 50% Nb", "family": "dipole layers between amorphous silica and largely crystalline hafnia", "design": {"dopant": "Ga", "codopant": "Nb", "share": 50}, "added_cations_1e14_per_cm2": {"Ga": 3.63, "Nb": 3.63}, "method": "Learned potentials made this structure. NEP89 quenched the two films, and PET-MAD relaxed them, and then, with every mass set to 25 u, melted the middle of the stack at 5000 K, held it at 3200 K for 4.5 ps, cooled it to 1400 K in 9 ps and then to 100 K, and relaxed it. r²SCAN at 500 eV (PAW, Γ point, dipole correction) then relaxed it for up to 12 steps, towards 0.12 eV/Å. Atoms tagged 0 stayed where the potentials put them, and those tagged 2 moved as one body. The undoped stacks' and crystalline oxides' values were calculated beforehand in the DFT code, with the same PAW files. A threshold shift is the vacuum step of a blank, which is the same stack with a layer of HfO₂, less this stack's.", "check_against_measurements": "This method missed its check: for six elements, differences between mean shifts were 0.32 V off, where 0.25 was allowed and predicting no change gives 0.44. That supports a large change's direction, and not its size. The other quantities are unchecked. No measured shift was compared for Ga. No measured shift was compared for Nb.", "limits": "There is no silicon channel, gate metal or fixed charge, and the layer was put at the interface by hand. The potentials have no explicit long-range electrostatics. PET-MAD's energies favour large dipoles more than r²SCAN's do, so it probably exaggerates differences between layers. The slab's free faces can set its gap. The melt's height is fixed by an assumed volume for each oxide, which the added thickness mostly repeats.", "note": "This is one small glass. Its step scatters from glass to glass by 0.6 to 1.2 V, depending on the layer, so only the mean of many is a prediction. A state's shares are as the DFT code divides it among the atoms, and another division would give other shares.", "zero_of_the_shifts": "The blank only adds HfO₂ to HfO₂, which should shift nothing, yet its vacuum step lies 0.26 ± 0.05 V from that of the stack with no layer, for an unknown cause. So the zero of these shifts is unsure by about that much, and those from the blank were mostly more negative than the measured ones. This layer's mean shift is negative from the blank and positive from the stack with no layer, so the calculation doesn't show which way it moves a threshold.", "threshold_shift_of_all_cells_V": {"mean": -0.053, "standard_error": 0.07, "cells": 127, "mean_from_the_stack_with_no_layer": 0.209}, "r2SCAN": {"vacuum_step_hafnia_less_silica_eV": -1.358, "slab_gap_eV": 3.422, "highest_filled_state_shares": {"O": 0.94, "Si": 0.0, "Hf": 0.05, "Nb": 0.01, "Ga": 0.0}, "lowest_empty_state_shares": {"O": 0.35, "Si": 0.0, "Hf": 0.12, "Nb": 0.52, "Ga": 0.01}, "threshold_shift_V": -0.264, "largest_force_left_eV_per_angstrom": 0.208, "dopants": {"Ga": {"effective_coordination_number": 4.41, "oxygen_bond_angstrom": 1.878, "share_of_its_oxygens_on_Si": 0.15, "share_of_its_oxygens_on_Hf": 0.46}, "Nb": {"effective_coordination_number": 4.74, "oxygen_bond_angstrom": 1.92, "share_of_its_oxygens_on_Si": 0.12, "share_of_its_oxygens_on_Hf": 0.44}}, "Si_O_Si_bridges": 45, "oxygens_on_one_Si": 6, "O_O_bonds": 0}, "structure_from_the_learned_potentials": {"cell_angstrom": [10.5, 10.5, 29.0], "elements": "O Si O Si O O O Si Si Si Si O O O O O O O Si O O O O O O O O Si Si O O O Si Si Si Si O O O O O Si O Si Si O O Si O O O Si Si Si O O Si O O O O O O O O O O Si Si O O Si O O O O Hf O Hf O Hf O O O O O O O Hf O O O O Hf O Hf Hf Hf Hf Hf O O O O O O O O Hf Hf O O O O O O O O Hf Hf O O Hf O Hf O O Hf O Hf O Hf O O Hf O Hf O Hf Hf O Hf O O Nb Nb Ga O O O Nb O Nb O Ga O Ga O O O O O O Ga O O O O", "tags": "111000110111011110001100110111010010110011110001111000000001000001000001122112111111121221121221221122221211112111222112122222222112112122121122111111111111111111111111", "positions_angstrom": [[7.831, 9.158, 12.978], [1.12, 1.857, 11.734], [3.546, 3.194, 14.586], [8.991, 2.382, 6.365], [5.299, 9.043, 7.264], [9.316, 6.219, 5.279], [0.16, 0.51, 11.695], [6.675, 2.615, 11.817], [4.609, 7.704, 7.847], [0.456, 4.52, 10.389], [4.412, 3.877, 13.37], [1.337, 10.085, 9.591], [9.418, 9.768, 7.626], [9.467, 1.236, 14.902], [7.204, 5.567, 9.955], [3.068, 6.96, 11.267], [4.222, 5.193, 9.642], [3.86, 3.095, 8.152], [1.38, 1.75, 6.724], [6.755, 5.609, 5.272], [0.2, 3.054, 11.096], [4.741, 7.716, 9.459], [10.026, 8.776, 5.278], [5.055, 3.831, 6.013], [5.113, 2.858, 12.29], [6.94, 2.183, 10.258], [8.08, 2.36, 7.719], [4.431, 6.538, 10.529], [2.249, 5.983, 12.275], [1.773, 6.763, 13.567], [10.437, 7.407, 7.477], [5.502, 4.622, 14.319], [5.292, 5.45, 5.945], [2.692, 6.386, 6.296], [2.496, 0.7, 9.381], [8.342, 5.941, 8.905], [5.547, 6.225, 11.672], [9.722, 5.246, 9.599], [0.071, 2.704, 6.637], [8.96, 0.892, 5.66], [1.789, 4.217, 9.525], [2.343, 2.099, 14.675], [0.878, 5.517, 11.578], [10.338, 10.345, 10.238], [9.948, 10.167, 6.128], [8.339, 5.241, 7.464], [8.464, 3.611, 5.446], [7.718, 1.4, 9.034], [9.112, 0.791, 9.657], [1.516, 2.15, 13.271], [3.284, 4.752, 12.588], [4.161, 2.634, 6.63], [5.199, 0.071, 7.779], [8.218, 5.172, 5.845], [0.951, 0.298, 6.126], [2.693, 2.35, 5.958], [10.4, 7.28, 5.846], [2.547, 5.174, 7.389], [3.906, 0.121, 8.757], [9.882, 8.8, 10.026], [8.208, 7.57, 8.746], [5.4, 6.366, 7.312], [3.919, 6.022, 5.262], [6.625, 0.3, 8.487], [1.715, 1.569, 8.287], [2.461, 1.537, 10.802], [4.995, 1.237, 6.653], [9.597, 8.398, 8.476], [3.162, 4.442, 8.717], [3.12, 7.67, 7.19], [1.366, 6.71, 5.444], [7.046, 5.586, 11.571], [4.842, 3.822, 17.735], [1.796, 9.731, 23.734], [1.797, 6.233, 23.738], [9.757, 5.588, 17.869], [3.842, 4.503, 19.534], [1.794, 2.731, 23.734], [6.574, 9.779, 18.364], [0.11, 6.296, 20.079], [3.952, 0.961, 19.631], [2.846, 9.747, 19.978], [2.811, 2.634, 19.62], [5.181, 6.222, 19.965], [9.238, 8.893, 14.947], [4.201, 4.483, 21.725], [7.923, 0.904, 17.952], [9.45, 4.489, 21.724], [2.946, 7.982, 23.31], [5.399, 9.613, 20.012], [8.021, 2.656, 19.819], [9.454, 7.981, 21.725], [2.744, 6.208, 19.782], [2.943, 0.982, 23.307], [6.721, 0.984, 21.921], [1.213, 6.325, 18.312], [0.36, 9.731, 22.205], [5.611, 6.233, 22.209], [3.975, 7.878, 19.614], [9.087, 8.028, 19.69], [9.447, 0.988, 21.722], [1.476, 4.483, 21.92], [9.487, 9.735, 23.673], [9.485, 2.736, 23.674], [4.947, 8.695, 17.548], [9.488, 6.233, 23.68], [2.679, 0.724, 17.92], [10.341, 8.262, 18.075], [1.33, 9.711, 18.583], [9.168, 4.444, 19.559], [6.725, 4.484, 21.919], [8.027, 9.782, 19.85], [0.058, 9.757, 20.154], [7.69, 8.099, 17.898], [4.197, 0.983, 21.724], [7.048, 6.233, 23.738], [4.238, 9.734, 23.682], [8.092, 6.32, 19.66], [6.501, 2.693, 18.375], [8.192, 0.984, 23.306], [2.467, 8.031, 18.165], [4.238, 6.23, 23.678], [8.197, 7.982, 23.309], [1.48, 7.982, 21.918], [2.943, 4.481, 23.308], [7.044, 2.735, 23.736], [6.728, 7.982, 21.92], [5.607, 2.734, 22.208], [7.046, 9.732, 23.735], [9.239, 1.018, 19.681], [6.243, 7.717, 14.708], [5.608, 9.732, 22.209], [9.884, 3.18, 17.516], [0.026, 0.826, 18.086], [0.358, 2.733, 22.205], [0.096, 2.774, 19.982], [8.195, 4.484, 23.308], [1.472, 0.982, 21.918], [1.376, 2.56, 18.05], [0.36, 6.234, 22.209], [5.314, 2.761, 20.063], [3.256, 9.983, 16.237], [4.203, 7.988, 21.727], [4.234, 2.732, 23.677], [8.029, 0.201, 14.023], [7.926, 7.547, 14.111], [4.986, 4.633, 16.079], [5.347, 0.94, 18.101], [3.732, 5.997, 16.145], [6.928, 0.059, 15.386], [8.933, 1.912, 16.562], [6.133, 6.032, 16.792], [7.914, 6.201, 17.477], [3.6, 8.346, 15.219], [10.474, 8.354, 16.14], [3.169, 0.702, 14.779], [5.044, 7.443, 16.113], [8.012, 6.458, 12.546], [8.531, 6.51, 15.662], [7.348, 1.516, 12.807], [1.529, 2.4, 16.026], [1.335, 9.632, 16.358], [2.026, 4.489, 18.114], [2.444, 6.855, 15.185], [7.37, 2.783, 16.335], [7.331, 4.074, 12.042], [7.504, 4.467, 18.262], [0.965, 6.808, 16.228]]}, "structure_after_r2SCAN": {"cell_angstrom": [10.5, 10.5, 29.0], "elements": "O Si O Si O O O Si Si Si Si O O O O O O O Si O O O O O O O O Si Si O O O Si Si Si Si O O O O O Si O Si Si O O Si O O O Si Si Si O O Si O O O O O O O O O O Si Si O O Si O O O O Hf O Hf O Hf O O O O O O O Hf O O O O Hf O Hf Hf Hf Hf Hf O O O O O O O O Hf Hf O O O O O O O O Hf Hf O O Hf O Hf O O Hf O Hf O Hf O O Hf O Hf O Hf Hf O Hf O O Nb Nb Ga O O O Nb O Nb O Ga O Ga O O O O O O Ga O O O O", "tags": "111000110111011110001100110111010010110011110001111000000001000001000001122112111111121221121221221122221211112111222112122222222112112122121122111111111111111111111111", "positions_angstrom": [[7.76, 9.35, 12.713], [1.089, 1.876, 11.679], [3.591, 3.2, 14.469], [8.991, 2.382, 6.365], [5.299, 9.043, 7.264], [9.316, 6.219, 5.279], [0.116, 0.519, 11.703], [6.687, 2.696, 11.715], [4.609, 7.704, 7.847], [0.428, 4.491, 10.327], [4.394, 3.914, 13.237], [1.316, 10.092, 9.594], [9.418, 9.768, 7.626], [9.46, 1.722, 14.635], [7.18, 5.597, 9.937], [2.995, 6.965, 11.213], [4.215, 5.211, 9.628], [3.86, 3.095, 8.152], [1.38, 1.75, 6.724], [6.755, 5.609, 5.272], [0.143, 3.016, 10.988], [4.722, 7.74, 9.456], [10.026, 8.776, 5.278], [5.055, 3.831, 6.013], [5.128, 2.887, 12.187], [6.924, 2.28, 10.159], [8.08, 2.36, 7.719], [4.384, 6.562, 10.513], [2.19, 5.948, 12.197], [1.697, 6.668, 13.506], [10.437, 7.407, 7.477], [5.428, 4.773, 14.132], [5.292, 5.45, 5.945], [2.692, 6.386, 6.296], [2.491, 0.691, 9.374], [8.342, 5.941, 8.905], [5.508, 6.278, 11.649], [9.707, 5.234, 9.558], [0.071, 2.704, 6.637], [8.96, 0.892, 5.66], [1.785, 4.2, 9.505], [2.313, 2.198, 14.575], [0.814, 5.485, 11.52], [10.314, 10.345, 10.232], [9.948, 10.167, 6.128], [8.339, 5.241, 7.464], [8.464, 3.611, 5.446], [7.706, 1.41, 9.015], [9.081, 0.785, 9.665], [1.483, 2.268, 13.179], [3.231, 4.707, 12.426], [4.161, 2.634, 6.63], [5.199, 0.071, 7.779], [8.218, 5.172, 5.845], [0.951, 0.298, 6.126], [2.693, 2.35, 5.958], [10.4, 7.28, 5.846], [2.547, 5.174, 7.389], [3.906, 0.121, 8.757], [9.878, 8.796, 10.029], [8.208, 7.57, 8.746], [5.4, 6.366, 7.312], [3.919, 6.022, 5.262], [6.625, 0.3, 8.487], [1.715, 1.569, 8.287], [2.442, 1.529, 10.789], [4.995, 1.237, 6.653], [9.597, 8.398, 8.476], [3.162, 4.442, 8.717], [3.12, 7.67, 7.19], [1.366, 6.71, 5.444], [7.009, 5.649, 11.546], [4.654, 4.057, 17.608], [1.507, 9.888, 23.563], [1.508, 6.39, 23.567], [9.565, 5.644, 17.663], [3.555, 4.633, 19.351], [1.505, 2.888, 23.564], [6.338, 9.994, 18.206], [-0.146, 6.406, 19.918], [3.684, 1.084, 19.448], [2.567, 9.88, 19.831], [2.542, 2.741, 19.407], [4.94, 6.387, 19.794], [9.365, 9.169, 14.495], [3.912, 4.64, 21.554], [7.67, 1.156, 17.792], [9.162, 4.646, 21.553], [2.658, 8.139, 23.139], [5.129, 9.76, 19.824], [7.756, 2.844, 19.725], [9.165, 8.138, 21.554], [2.496, 6.369, 19.631], [2.654, 1.139, 23.136], [6.433, 1.141, 21.75], [0.992, 6.46, 18.173], [0.072, 9.888, 22.034], [5.323, 6.39, 22.038], [3.744, 8.017, 19.456], [8.828, 8.282, 19.533], [9.158, 1.145, 21.551], [1.187, 4.64, 21.749], [9.198, 9.892, 23.502], [9.196, 2.893, 23.504], [4.785, 8.914, 17.255], [9.2, 6.39, 23.509], [2.463, 0.792, 17.733], [10.107, 8.326, 17.924], [1.075, 9.82, 18.417], [8.939, 4.598, 19.41], [6.437, 4.642, 21.748], [7.766, 10.018, 19.692], [-0.218, 9.878, 19.984], [7.444, 8.311, 17.792], [3.908, 1.14, 21.554], [6.759, 6.39, 23.567], [3.949, 9.891, 23.511], [7.888, 6.516, 19.432], [6.262, 2.908, 18.286], [7.904, 1.141, 23.135], [2.311, 8.179, 17.962], [3.949, 6.388, 23.507], [7.908, 8.139, 23.138], [1.192, 8.14, 21.748], [2.654, 4.638, 23.138], [6.756, 2.892, 23.565], [6.439, 8.139, 21.75], [5.319, 2.891, 22.037], [6.758, 9.889, 23.564], [9.013, 1.242, 19.481], [6.196, 8.024, 14.525], [5.32, 9.889, 22.038], [9.549, 3.178, 17.305], [-0.126, 0.944, 17.987], [0.069, 2.89, 22.034], [-0.171, 2.954, 19.815], [7.906, 4.641, 23.137], [1.183, 1.139, 21.747], [1.131, 2.665, 17.823], [0.071, 6.391, 22.038], [5.025, 2.943, 19.911], [2.992, 9.946, 16.112], [3.914, 8.146, 21.556], [3.946, 2.89, 23.506], [8.342, 0.372, 13.767], [7.859, 7.847, 13.871], [4.981, 4.749, 15.913], [5.124, 1.15, 17.974], [3.715, 6.115, 16.027], [7.339, 0.427, 15.251], [8.477, 2.117, 16.219], [6.156, 6.186, 16.441], [7.797, 6.415, 17.363], [3.452, 8.404, 14.981], [10.219, 8.318, 15.922], [3.005, 0.748, 14.72], [4.968, 7.6, 15.866], [7.98, 6.566, 12.474], [8.605, 7.126, 15.618], [7.436, 1.592, 12.627], [1.485, 2.622, 15.878], [1.06, 9.658, 16.203], [1.778, 4.62, 17.987], [2.352, 6.886, 15.111], [6.951, 3.073, 16.102], [7.332, 4.146, 12.021], [7.308, 4.654, 18.106], [0.855, 6.864, 16.11]]}, "run_times": ["melt and quench of 2 cells with the learned potential PET-MAD, 64 runs (168 atoms): 3,096 to 5,842 s each on 4 vCPUs (AMD EPYC, Intel Xeon).", "r²SCAN relaxation, 127 runs (168 atoms): 116 to 860 s each on 16 vCPUs (AMD EPYC, Intel Xeon).", "HSE06 single point, 4 runs (168 atoms): 423 to 811 s each on 16 vCPUs (AMD EPYC, Intel Xeon)."]}